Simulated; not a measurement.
{"material": "amorphous Sc₀.₉Al₀.₁O₁.₅ on Si", "family": "amorphous insulators on silicon, germanium and other cubic channels", "design": {"channel": "Si", "host": "Sc", "guest": "Al", "share": 0.1, "nitrogen": 0}, "what": "one cell of amorphous Sc₀.₉Al₀.₁O₁.₅", "formula": "Al4Sc38O63", "method": "Quenched from the melt with the learned potential PET-MAD, which also gave the vibrations, and relaxed with its cell in r²SCAN (our DFT code). The gap with vibrations is from one snapshot, so its difference from the gap at rest is noisy. A gap is at Γ. It passes over one filled level for every 20 anions, and up to as many empty ones that are spread over fewer than ten atoms. Our DFT code is version 0.2.0, and VASP is version 6.6.1, in our patched build r10. PET-MAD gives forces in two ways, as the gradient of its energy and by a quicker direct prediction, which needn't agree with it. This cell was quenched with the gradient, and the glasses in the method's own check against measurements with the direct forces. The optical permittivity is from r²SCAN in VASP.", "check_against_measurements": {"summary": "This method failed its check, against internal photoemission from one group on 12 channels and photoemission from seven groups on silicon. Between channels, a change in the insulator's conduction edge over the channel's valence edge was 0.68 eV off (root mean square), where 0.5 was allowed and predicting no change gives 0.70. A change of insulator was 0.69 eV off for electrons, against 0.64, and 0.87 for holes, against 0.92. Without silica, both were about twice as far off as predicting no change. Against internal photoemission, the conduction edges of insulators other than silica lay 0.5 eV too low on silicon, on average, and 0.5 eV too high on germanium. Barriers for holes were 0.7 eV too high on average, and Al₂O₃'s and HfO₂'s on silicon 0.9 to 2.3 eV too high. Nine of the alloy channels weren't compared, SiGe among them. The channel's gap, which the barrier for electrons subtracts, is unchecked, as are the density, the permittivity and the bonds.", "properties": {}}, "caveats": ["By our own rule, a cell is partly crystallised if its cations' strongest Bragg peak is over half a perfect crystal's. Glassy ones have 0.15 to 0.4 of it, and some lie between.", "The hybrid's gaps of these glasses can miss those of real films by about 2 eV either way. Silica's is 9.9 eV against a measured 8.9 (Afanas'ev and Stesmans, 2000)."], "quench_ps": 13.8, "partly_crystallised": false, "density_g_cm3": 3.678, "optical_permittivity_zz": 4.176, "gap_ev": {"r2scan": 4.173, "hse06": 5.374, "dielectric_dependent_pbe0": 6.033, "dielectric_dependent_pbe0_with_vibrations": 5.618}, "cations": {"Al": {"anions_around": 4.25, "median_bond_angstrom": 1.783}, "Sc": {"anions_around": 5.895, "median_bond_angstrom": 2.108}}, "largest_force_left_ev_angstrom": 0.051, "structure_from_learned_potential": {"lattice_angstrom": [[10.868, 0.0, 0.0], [0.0, 10.868, 0.0], [0.0, 0.0, 10.868]], "sites_fractional": [["O", 0.9926, 0.6102, 0.2966], ["O", 0.9174, 0.0401, 0.1383], ["O", 0.9158, 0.3975, 0.4335], ["O", 0.5586, 0.6283, 0.8146], ["O", 0.3844, 0.4583, 0.5421], ["O", 0.5571, 0.3521, 0.7863], ["Sc", 0.3137, 0.1185, 0.3877], ["Sc", 0.6839, 0.7411, 0.7128], ["Sc", 0.5946, 0.7615, 0.3973], ["O", 0.3562, 0.9943, 0.5289], ["Sc", 0.2142, 0.8864, 0.9602], ["O", 0.7744, 0.5827, 0.6547], ["O", 0.1776, 0.5052, 0.4483], ["Sc", 0.74, 0.7192, 0.0216], ["Sc", 0.086, 0.1055, 0.1869], ["O", 0.4973, 0.5863, 0.3352], ["Sc", 0.4863, 0.0357, 0.8484], ["Sc", 0.8214, 0.5348, 0.3003], ["O", 0.6879, 0.1656, 0.2074], ["O", 0.361, 0.1612, 0.7689], ["Sc", 0.213, 0.5458, 0.9141], ["Sc", 0.2347, 0.0497, 0.6636], ["Sc", 0.4447, 0.3866, 0.9222], ["O", 0.8651, 0.3882, 0.1802], ["O", 0.9202, 0.8971, 0.3922], ["O", 0.176, 0.0475, 0.0327], ["Sc", 0.2119, 0.4897, 0.6404], ["O", 0.6003, 0.3886, 0.5755], ["O", 0.1874, 0.8055, 0.1304], ["O", 0.4484, 0.3656, 0.2309], ["Al", 0.8785, 0.7799, 0.4997], ["O", 0.1141, 0.2663, 0.0958], ["O", 0.656, 0.9, 0.2835], ["O", 0.9219, 0.1002, 0.6131], ["Sc", 0.1524, 0.7681, 0.709], ["O", 0.2886, 0.6859, 0.6109], ["Sc", 0.7386, 0.0338, 0.6011], ["O", 0.5916, 0.1385, 0.9631], ["O", 0.5975, 0.9251, 0.512], ["Al", 0.7513, 0.424, 0.0602], ["O", 0.4562, 0.0736, 0.233], ["O", 0.3543, 0.2591, 0.0223], ["O", 0.768, 0.6919, 0.411], ["Sc", 0.9972, 0.2505, 0.7242], ["Sc", 0.7113, 0.2452, 0.825], ["Sc", 0.779, 0.4237, 0.5602], ["Al", 0.0855, 0.6349, 0.4229], ["O", 0.5507, 0.8718, 0.771], ["O", 0.7081, 0.568, 0.1487], ["O", 0.8902, 0.7556, 0.1232], ["Sc", 0.028, 0.032, 0.4711], ["O", 0.8526, 0.5125, 0.9591], ["Sc", 0.5212, 0.8988, 0.144], ["Sc", 0.5169, 0.5442, 0.1517], ["O", 0.206, 0.7266, 0.3665], ["O", 0.7351, 0.1418, 0.4522], ["O", 0.5407, 0.7194, 0.0632], ["O", 0.2747, 0.712, 0.8981], ["O", 0.3078, 0.9028, 0.7582], ["O", 0.7064, 0.9082, 0.0562], ["O", 0.5263, 0.6922, 0.5629], ["O", 0.2273, 0.2674, 0.3075], ["Sc", 0.5935, 0.0623, 0.3683], ["Sc", 0.4331, 0.856, 0.6163], ["O", 0.5912, 0.3943, 0.0411], ["O", 0.805, 0.729, 0.8499], ["O", 0.0845, 0.3413, 0.8713], ["O", 0.4185, 0.8253, 0.2897], ["Sc", 0.5256, 0.2164, 0.1306], ["O", 0.3331, 0.4656, 0.7882], ["Sc", 0.197, 0.1947, 0.9296], ["Sc", 0.4872, 0.2406, 0.6406], ["O", 0.4156, 0.9249, 0.9859], ["Sc", 0.0537, 0.6798, 0.1421], ["O", 0.8194, 0.8609, 0.6321], ["O", 0.8352, 0.3438, 0.7205], ["O", 0.9892, 0.1742, 0.3448], ["Sc", 0.9861, 0.377, 0.0244], ["Sc", 0.7741, 0.0846, 0.0257], ["O", 0.1873, 0.9931, 0.3095], ["O", 0.6094, 0.1236, 0.7047], ["Sc", 0.962, 0.9713, 0.7622], ["O", 0.0074, 0.694, 0.549], ["Sc", 0.8179, 0.2551, 0.3203], ["O", 0.0934, 0.9243, 0.6178], ["O", 0.3596, 0.5076, 0.0442], ["O", 0.1006, 0.1065, 0.7922], ["O", 0.0974, 0.3535, 0.6184], ["O", 0.0915, 0.587, 0.7679], ["Sc", 0.5174, 0.3932, 0.404], ["Sc", 0.8975, 0.5762, 0.7944], ["Sc", 0.2703, 0.3653, 0.1576], ["Sc", 0.4537, 0.7533, 0.8998], ["O", 0.8092, 0.2787, 0.9825], ["Al", 0.2565, 0.8478, 0.2736], ["Sc", 0.8346, 0.8992, 0.2225], ["O", 0.0631, 0.848, 0.857], ["O", 0.698, 0.4063, 0.3656], ["O", 0.1077, 0.5198, 0.0672], ["Sc", 0.347, 0.6213, 0.4459], ["Sc", 0.5063, 0.5177, 0.6774], ["O", 0.4738, 0.208, 0.4535], ["Sc", 0.0929, 0.3178, 0.4347], ["O", 0.8248, 0.0773, 0.8407], ["O", 0.1723, 0.1519, 0.5145]]}, "structure_after_r2scan": {"lattice_angstrom": [[10.768, -0.185, 0.091], [-0.185, 10.76, 0.007], [0.091, 0.007, 11.009]], "sites_fractional": [["O", 0.9939, 0.6088, 0.2953], ["O", 0.9213, 0.0514, 0.1434], ["O", 0.9164, 0.3968, 0.433], ["O", 0.5469, 0.6075, 0.824], ["O", 0.383, 0.4632, 0.5385], ["O", 0.5574, 0.343, 0.7827], ["Sc", 0.313, 0.1183, 0.3869], ["Sc", 0.6791, 0.7368, 0.7184], ["Sc", 0.5952, 0.7648, 0.3991], ["O", 0.3555, 0.9942, 0.5316], ["Sc", 0.2135, 0.887, 0.9608], ["O", 0.7549, 0.5757, 0.6543], ["O", 0.1767, 0.5055, 0.4475], ["Sc", 0.7502, 0.7226, 0.024], ["Sc", 0.097, 0.1111, 0.1898], ["O", 0.4998, 0.589, 0.3372], ["Sc", 0.4822, 0.026, 0.8488], ["Sc", 0.8187, 0.5369, 0.302], ["O", 0.6858, 0.1704, 0.2054], ["O", 0.3614, 0.1556, 0.7702], ["Sc", 0.2042, 0.5369, 0.9061], ["Sc", 0.2328, 0.0512, 0.6631], ["Sc", 0.4577, 0.4144, 0.9147], ["O", 0.8673, 0.3907, 0.1808], ["O", 0.9166, 0.8986, 0.3968], ["O", 0.1868, 0.0519, 0.0317], ["Sc", 0.2104, 0.4904, 0.6384], ["O", 0.5959, 0.3812, 0.5711], ["O", 0.192, 0.8051, 0.1308], ["O", 0.4481, 0.3702, 0.2274], ["Al", 0.8749, 0.7774, 0.5019], ["O", 0.1189, 0.2666, 0.0896], ["O", 0.6585, 0.9037, 0.2838], ["O", 0.9199, 0.1014, 0.6145], ["Sc", 0.1499, 0.7687, 0.7159], ["O", 0.2847, 0.6929, 0.6077], ["Sc", 0.736, 0.0314, 0.594], ["O", 0.5918, 0.1309, 0.9646], ["O", 0.5935, 0.9275, 0.5094], ["Al", 0.7569, 0.4278, 0.0625], ["O", 0.4543, 0.0746, 0.2298], ["O", 0.3598, 0.2768, 0.0126], ["O", 0.7649, 0.6909, 0.4114], ["Sc", 0.9935, 0.2506, 0.7303], ["Sc", 0.7081, 0.2418, 0.8309], ["Sc", 0.7773, 0.4168, 0.5587], ["Al", 0.0818, 0.6322, 0.4229], ["O", 0.5428, 0.8581, 0.7764], ["O", 0.7141, 0.5706, 0.1506], ["O", 0.8992, 0.7617, 0.1256], ["Sc", 0.0276, 0.0324, 0.4739], ["O", 0.8643, 0.5177, 0.964], ["Sc", 0.5267, 0.8989, 0.1426], ["Sc", 0.5215, 0.5476, 0.1552], ["O", 0.2051, 0.7268, 0.3669], ["O", 0.7335, 0.1467, 0.4516], ["O", 0.5509, 0.7205, 0.0665], ["O", 0.2636, 0.7101, 0.8914], ["O", 0.303, 0.9075, 0.7601], ["O", 0.7151, 0.91, 0.0611], ["O", 0.5265, 0.692, 0.5675], ["O", 0.2247, 0.2627, 0.2979], ["Sc", 0.5912, 0.0665, 0.364], ["Sc", 0.4272, 0.8524, 0.6201], ["O", 0.5968, 0.3986, 0.0379], ["O", 0.8009, 0.7215, 0.8485], ["O", 0.088, 0.3473, 0.8716], ["O", 0.4204, 0.8243, 0.2889], ["Sc", 0.5224, 0.2197, 0.123], ["O", 0.3293, 0.4649, 0.7826], ["Sc", 0.2042, 0.1987, 0.924], ["Sc", 0.4903, 0.2294, 0.6414], ["O", 0.4156, 0.9139, 0.988], ["Sc", 0.0567, 0.6753, 0.141], ["O", 0.8124, 0.8573, 0.6324], ["O", 0.8359, 0.3547, 0.727], ["O", 0.9902, 0.1733, 0.3482], ["Sc", 0.9884, 0.3733, 0.0274], ["Sc", 0.7786, 0.0892, 0.0303], ["O", 0.1872, 0.9906, 0.3102], ["O", 0.6121, 0.1147, 0.7075], ["Sc", 0.9584, 0.9699, 0.7641], ["O", 0.9987, 0.6869, 0.5467], ["Sc", 0.8212, 0.2552, 0.3178], ["O", 0.0876, 0.923, 0.6214], ["O", 0.3678, 0.5259, 0.0397], ["O", 0.0992, 0.1092, 0.7919], ["O", 0.0947, 0.3496, 0.6169], ["O", 0.0841, 0.5842, 0.7646], ["Sc", 0.5136, 0.393, 0.4023], ["Sc", 0.8879, 0.5622, 0.7898], ["Sc", 0.2714, 0.3731, 0.1496], ["Sc", 0.4486, 0.7356, 0.9129], ["O", 0.8099, 0.2828, 0.9841], ["Al", 0.2585, 0.8478, 0.2726], ["Sc", 0.8396, 0.9035, 0.2251], ["O", 0.0583, 0.8508, 0.8598], ["O", 0.697, 0.4044, 0.3663], ["O", 0.1179, 0.5139, 0.072], ["Sc", 0.3454, 0.6255, 0.4433], ["Sc", 0.5114, 0.5161, 0.667], ["O", 0.4731, 0.207, 0.4505], ["Sc", 0.0938, 0.3169, 0.434], ["O", 0.8306, 0.0845, 0.846], ["O", 0.1759, 0.1537, 0.5128]]}, "run_times": ["r²SCAN and HSE06 on the channel's crystal in our DFT code (8 atoms): 26 s on 16 vCPUs (Intel Xeon).", "melt and quench of the insulator on the channel with PET-MAD, 10 runs (224 atoms): 594 to 1,615 s each on 16 vCPUs (AMD EPYC, Intel Xeon).", "r²SCAN relaxation of the stack in our DFT code, 10 runs (224 atoms): 100 to 568 s each on 16 vCPUs (AMD EPYC, Intel Xeon).", "melt, quench and vibrations of the glass with PET-MAD, on its energy's gradient, 6 runs (105 atoms): 2,249 to 2,988 s each on 4 vCPUs (Intel Xeon).", "r²SCAN relaxation of the glass in our DFT code, 6 runs (105 atoms): 82 to 464 s each on 16 vCPUs (AMD EPYC, Intel Xeon).", "levels of the glass in our DFT code, once with HSE06 and twice with dielectric-dependent PBE0, 6 runs (105 atoms): 220 to 344 s each on 16 vCPUs (AMD EPYC)."]}